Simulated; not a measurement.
{"material": "amorphous Ge₁₄Sb₁₄As₈Te₆₄", "family": "selector and phase-change alloys", "design": {"base": "Te", "second": "Ge", "second_percent": 14, "third": "Sb", "third_percent": 14, "fourth": "As", "fourth_percent": 8}, "nominal_atomic_percent": {"As": 8.0, "Ge": 14.0, "Sb": 14.0, "Te": 64.0}, "method": "One cell of this glass, which learned potentials quenched from the melt and DFT then relaxed. One cell's values scatter about the glass's. The melts were cooled under a load, which was chosen to bring six trial glasses near their measured densities. So fast a quench leaves more disorder than a real glass has, and the composition may really crystallise or unmix. VASP then calculated the cells in r²SCAN+rVV10 at one k-point, without spin. A cell counts as relaxed if no force is over 0.15 eV/Å. A learned potential proposes how the ions follow a strain or a field, and directions in which it slides are pinned. That can leave one cell's modulus a fifth too high. The moduli are Voigt's averages, an upper bound. Neighbours are counted within 0.4 Å of the sum of their covalent radii but not across four-membered rings, and their means are over the atoms. The mean bond length averages each kind of bond's median. The formation energy is from the elements' crystals and molecules, whose runs had their own cutoff and k-meshes, with no correction. The electrons' responses are plain r²SCAN's. The spectrum is of independent electrons on a finer mesh, with the empty bands raised by HSE06's shift. Tauc's line is fitted where α is 100,000 to 400,000 per cm. The index is at 1550 nm, from that spectrum alone. The index leaves out the defects' absorption, below the Tauc gap or under 0.25 eV in r²SCAN. A nearly gapless cell's index can be a fifth from the others'.", "check_against_measurements": {"summary": "Against measurements on chalcogenide films and glasses, this method's mean error, and its root-mean-square error in a change, were: density 3% low and 4% (32 cases, and 1 with no value); Young's modulus 14% low and 20% (32 cases); index 7% high and 11% (18 cases); dielectric constant κ 4% high and 24% (8 cases, and 2 with no value); Tauc gap 22% low and 29% (27 cases). Over amorphous materials of all sorts, they were 1% high and 2% for 50 bond lengths, and 1% high and 13% for 53 coordination numbers. Between like materials the Tauc gap did no better than predicting no change. There were too few cases to judge dielectric constant κ. No formation energy or thermal conductivity was compared.", "properties": {"density": {"bar": "met", "least_change_taken_as_resolved": "10%"}, "Young's modulus": {"bar": "missed, with an error in a change of 20%, against a bar of 13% and 44% for predicting no change", "least_change_taken_as_resolved": "22%"}, "refractive index": {"bar": "missed, with an error in a change of 11%, against a bar of 3.5% and 22% for predicting no change", "least_change_taken_as_resolved": "13%"}, "mean bond length": {"bar": "missed, with an error in a change of 2.7% among films, against a bar of 2% and 22% for predicting no change", "least_change_taken_as_resolved": "4%"}, "mean coordination number": {"bar": "missed, with an error in a change of 13% (15% among films), against a bar of 10% and 69% for predicting no change", "least_change_taken_as_resolved": "17%"}}, "failed": {"Tauc gap, between like materials": "an error in a change of 29%, against a bar of 9% and 24% for predicting no change"}}, "atoms_in_the_cell": {"As": 8, "Ge": 14, "Sb": 14, "Te": 64}, "density_g_per_cm3": 5.587, "youngs_modulus_gpa": 20.412, "mean_coordination": 2.64, "mean_bond_length_angstrom": 2.771, "formation_energy_ev_per_atom": 0.052, "refractive_index": 4.841, "tauc_gap_ev": 0.636, "bulk_modulus_gpa": 16.387, "shear_modulus_gpa": 7.897, "electronic_dielectric_constant": 19.772, "hse06_gap_between_levels_at_gamma_ev": 0.696, "failures": [], "structure_from_the_learned_potential": {"cubic_cell_side_angstrom": 14.84, "positions_angstrom": {"As": [[9.244, 4.424, 10.293], [14.081, 6.822, 6.247], [1.902, 12.431, 7.085], [3.584, 13.566, 5.644], [2.175, 0.645, 4.954], [7.778, 4.68, 13.733], [1.6, 3.899, 4.589], [7.631, 6.537, 0.608]], "Ge": [[1.188, 13.244, 11.344], [2.262, 10.003, 5.702], [13.61, 10.236, 12.149], [13.754, 7.138, 3.822], [5.567, 12.255, 11.408], [8.675, 0.1, 5.886], [1.511, 6.043, 5.795], [7.526, 14.528, 2.792], [3.722, 11.583, 8.486], [13.815, 2.829, 3.843], [2.485, 1.914, 13.107], [2.129, 8.424, 9.025], [10.261, 13.403, 13.647], [12.472, 4.02, 13.546]], "Sb": [[9.278, 9.192, 7.384], [5.715, 2.787, 1.95], [1.302, 12.608, 2.301], [6.164, 0.866, 13.493], [5.201, 4.704, 11.03], [4.087, 0.843, 9.788], [10.338, 3.355, 2.43], [9.803, 11.258, 10.739], [10.27, 11.63, 3.585], [2.015, 8.273, 12.884], [14.159, 1.849, 10.075], [12.079, 13.369, 7.706], [11.436, 2.665, 7.194], [7.134, 8.732, 12.76]], "Te": [[5.723, 13.204, 8.693], [13.219, 12.62, 0.43], [0.397, 11.136, 14.006], [14.683, 8.102, 11.017], [11.188, 5.436, 8.713], [11.791, 8.652, 13.198], [9.491, 10.118, 13.831], [11.09, 1.195, 13.244], [7.511, 6.389, 10.221], [1.628, 5.689, 13.834], [9.716, 13.94, 1.43], [12.56, 1.74, 1.751], [12.881, 12.375, 10.852], [7.988, 5.666, 3.128], [14.244, 3.025, 7.398], [5.956, 10.946, 14.2], [4.351, 9.293, 7.375], [5.345, 4.571, 8.056], [0.195, 5.05, 2.557], [11.439, 9.934, 5.723], [8.117, 0.846, 8.294], [10.099, 5.506, 12.701], [8.507, 2.349, 14.785], [5.787, 6.819, 4.331], [3.378, 14.294, 12.914], [8.064, 3.517, 7.496], [2.564, 7.856, 4.082], [1.514, 14.489, 8.868], [6.949, 9.393, 4.827], [5.08, 0.017, 1.912], [4.397, 9.241, 0.987], [2.768, 11.087, 10.877], [14.514, 0.097, 5.589], [4.234, 4.006, 4.103], [10.93, 5.961, 1.142], [0.031, 9.152, 7.138], [11.203, 7.708, 3.394], [0.132, 9.201, 2.8], [4.969, 6.592, 0.325], [4.155, 2.159, 7.259], [9.417, 12.467, 8.118], [7.037, 10.175, 10.321], [10.854, 8.816, 9.727], [1.639, 0.565, 2.385], [7.482, 12.856, 4.866], [4.364, 3.393, 14.307], [11.584, 0.621, 9.624], [13.324, 4.395, 10.987], [14.403, 12.35, 4.484], [6.689, 2.175, 11.015], [11.739, 4.34, 4.798], [13.795, 0.245, 12.866], [8.405, 9.787, 2.478], [4.161, 7.718, 11.163], [12.24, 10.255, 1.797], [3.753, 11.852, 3.633], [7.924, 1.933, 4.175], [2.419, 3.105, 10.776], [0.173, 2.32, 14.352], [9.39, 6.429, 6.679], [7.92, 13.721, 12.238], [11.256, 0.043, 5.342], [13.843, 6.278, 14.593], [2.331, 5.8, 8.233]]}}, "structure_relaxed_by_dft": {"cubic_cell_side_angstrom": 15.058, "positions_angstrom": {"As": [[9.302, 4.604, 10.41], [14.355, 6.994, 6.298], [1.869, 12.671, 7.253], [3.573, 13.841, 5.808], [2.195, 0.73, 5.1], [7.704, 4.912, 13.825], [1.606, 4.189, 4.734], [7.615, 6.695, 0.55]], "Ge": [[1.344, 13.57, 11.498], [2.209, 10.253, 5.807], [13.707, 10.32, 12.419], [14.064, 7.239, 3.829], [5.709, 12.534, 11.577], [8.764, 0.099, 6.037], [1.617, 6.348, 5.883], [7.611, 14.674, 2.98], [3.744, 11.87, 8.649], [14.482, 2.379, 3.774], [2.454, 2.203, 13.129], [2.227, 8.728, 9.157], [10.198, 13.453, 14.037], [12.969, 3.791, 13.896]], "Sb": [[9.393, 9.347, 7.475], [6.141, 2.886, 1.988], [1.375, 12.891, 2.341], [6.116, 1.072, 13.767], [5.294, 4.829, 11.038], [4.193, 0.976, 9.935], [10.774, 3.091, 2.666], [9.867, 11.493, 11.026], [10.33, 11.716, 3.588], [2.047, 8.388, 13.027], [14.394, 1.804, 10.243], [12.162, 13.44, 7.942], [11.664, 2.672, 7.324], [7.101, 8.81, 12.847]], "Te": [[5.762, 13.482, 8.837], [13.357, 12.567, 0.478], [0.343, 11.217, 14.234], [14.945, 8.381, 11.136], [11.309, 5.6, 8.869], [11.88, 8.637, 13.297], [9.559, 10.006, 14.021], [11.3, 0.839, 13.556], [7.582, 6.558, 10.199], [1.667, 5.716, 13.769], [9.715, 14.667, 1.431], [12.899, 1.407, 1.856], [12.966, 12.498, 11.139], [7.979, 5.524, 2.942], [14.454, 3.031, 7.592], [6.046, 11.023, 14.342], [4.359, 9.608, 7.471], [5.37, 4.635, 8.049], [0.36, 5.276, 2.574], [11.495, 10.334, 5.791], [8.235, 0.948, 8.495], [10.13, 5.422, 12.912], [8.385, 2.651, 0.009], [5.828, 6.698, 4.237], [3.353, 14.755, 13.045], [8.107, 3.588, 7.659], [2.628, 8.135, 4.21], [1.613, 14.745, 8.982], [7.25, 9.156, 4.855], [5.441, 0.049, 1.594], [4.546, 9.443, 1.072], [2.785, 11.339, 11.064], [14.717, 0.126, 5.673], [4.183, 3.953, 4.235], [11.207, 5.666, 1.223], [15.014, 9.347, 7.219], [11.468, 7.477, 3.31], [15.019, 9.488, 2.865], [4.984, 6.8, 0.296], [4.199, 2.228, 7.327], [9.445, 12.787, 8.464], [7.112, 10.414, 10.489], [10.971, 9.124, 9.845], [1.731, 0.642, 2.523], [7.742, 12.885, 5.046], [4.255, 3.419, 14.679], [11.807, 0.602, 9.726], [13.455, 4.26, 11.269], [14.707, 12.579, 4.548], [6.746, 2.342, 11.164], [12.367, 4.055, 4.809], [13.909, 14.954, 12.948], [8.464, 9.877, 2.457], [4.179, 7.953, 11.245], [12.405, 10.182, 1.756], [3.79, 12.265, 3.716], [7.723, 1.917, 4.413], [2.439, 3.24, 10.69], [0.172, 2.12, 14.518], [9.886, 6.661, 6.699], [7.953, 14.096, 12.493], [11.43, 0.035, 5.628], [14.144, 6.153, 14.687], [2.428, 6.128, 8.317]]}}, "run_times": ["melt and quench on a learned NEP in LAMMPS, and an anneal on PET-MAD-S 1.6, 6 runs (100 atoms): 1,112 to 1,157 s each on 4 vCPUs (AMD EPYC).", "r²SCAN+rVV10 relaxation in VASP, 6 runs (100 atoms): 993 to 1,723 s each on 16 vCPUs (AMD EPYC).", "r²SCAN response to a field in VASP, with no result, 3 runs: 124 to 11,219 s each on 16 vCPUs (AMD EPYC).", "r²SCAN+rVV10 elastic constants in VASP, 6 runs (100 atoms): 860 to 1,902 s each on 16 vCPUs (AMD EPYC, Intel Xeon).", "HSE06 levels in VASP, 4 runs (100 atoms): 244 to 278 s each on 16 vCPUs (AMD EPYC, Intel Xeon).", "r²SCAN optical spectrum in VASP, 4 runs (100 atoms): 575 to 871 s each on 16 vCPUs (AMD EPYC).", "r²SCAN response to a field in VASP (100 atoms): 4,563 s on 16 vCPUs (AMD EPYC).", "r²SCAN+rVV10 force constants in VASP (100 atoms): 959 s on 16 vCPUs (AMD EPYC)."]}